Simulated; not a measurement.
{"formula": "Ni3Pt4B2", "space_group": "C2/m", "property": "Bader charges", "method": {"name": "r²SCAN, with Bader's analysis of the density", "program": "our DFT code", "known_error": "In our tests on over 100 crystals, our DFT code's and VASP's mean charges of an element differed by 0.01 e in the median, and by about 0.3 e at most, in perchlorates, where our DFT code's match a calculation with all the electrons."}, "notes": ["Sites are numbered by element in the order of the structure's list, and are given only where an element's atoms differ by 0.05 e or more.", "A Bader charge is not an oxidation state: in a salt it's usually smaller, and in an alloy it also counts how the atoms share the space.", "Our own script averages the atoms' charges, and gives any maximum of the density on a bond between two like atoms of a non-metal or metalloid to those atoms.", "Electrons between the atoms, as in an electride, count as an atom's unless the density has a maximum there.", "The values leave out spin–orbit coupling."], "values": {"mean_charges_e": {"Ni": 0.25, "Pt": -0.27, "B": 0.16}, "charges_of_unlike_sites_e": {"Ni1": 0.29, "Ni2": 0.23}, "mean_basin_volumes_Å3": {"Ni": 9.4, "Pt": 16.5, "B": 6.2}}, "structure": {"cell": {"a": 13.075, "b": 2.774, "c": 6.825, "beta": 120.45}, "sites": [["Ni", "2a", 0, 0, 0], ["Ni", "4i", 0.084, 0, 0.4686], ["Pt", "4i", 0.2199, 0, 0.2716], ["Pt", "4i", 0.3945, 0, 0.1701], ["B", "4i", 0.4098, 0, 0.7329]], "relaxed_in": "r²SCAN", "starting_structure": "a calculated one from the Alexandria database"}, "ground_state": {"method": "r²SCAN", "program": "our DFT code", "energy_above_hull_meV_per_atom": 110, "magnetic_order": "none"}, "run_times": {"this_property": ["Our DFT code, r²SCAN single point with Bader charges (9 atoms, 864 k-points): 15 s on 16 vCPUs (AMD EPYC)."]}}